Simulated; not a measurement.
{"formula": "YSnF7", "space_group": "P2_1/c", "property": "point defect", "of": {"defect": "interstitial Y"}, "method": {"name": "r²SCAN supercell at one k-point, searched from several starting structures in PBEsol, corrected for its size, and set against HSE06's band edges", "program": "VASP 6.6.1, with our DFT code for the band edges and the permittivity, and pydefect 0.10.1 for the correction"}, "notes": ["Charges from +3 to −1 were calculated, in a supercell of 72 atoms whose images lie 10.5 Å apart. There, at one mean-value k-point, away from Γ, VASP relaxed twelve defect structures with PBEsol, and then, with r²SCAN, the best at each charge that the defect held. A relaxation stops, often at its first step in the second functional, once it is predicted to gain under 4 meV more in the first or 8 meV in the second, and that gain is counted. One that runs out of steps may have up to 50 meV left. The size correction (after Kumagai and Oba) uses a static permittivity of 5.8 to 6.6 by axis.", "Each charge's spin was chosen at a k-point that splits degenerate levels, and in PBEsol unless another came close there, so a higher one may be the true one. Only its likeliest places were calculated, so a lower one may have been missed. Only the nearest neighbours are listed, so longer bonds may be left out.", "The remaining notes are on the crystal's structure and ground state.", "The gap of a halide in r²SCAN is typically 25 to 35% too narrow, by our tests."], "caution": "Some of these results are doubtful; see the notes after them.", "values": {"stable_charges": null, "transition_levels": null, "formation_energy_with_fermi_level_at_valence_band_top_eV": null, "formation_energy_with_fermi_level_in_mid_gap_eV": null}, "structure": {"cell": {"a": 8.868, "b": 5.563, "c": 11.966, "beta": 117.62}, "sites": [["Y", "4e", 0.1866, 0.2416, 0.2654], ["Sn", "4e", 0.2719, 0.7433, 0.0431], ["F", "4e", 0.0226, 0.7415, 0.9462], ["F", "4e", 0.0327, 0.5864, 0.7332], ["F", "4e", 0.2558, 0.5448, 0.1741], ["F", "4e", 0.2723, 0.0252, 0.1426], ["F", "4e", 0.2782, 0.055, 0.4553], ["F", "4e", 0.2908, 0.5492, 0.4171], ["F", "4e", 0.479, 0.2268, 0.3605]], "relaxed_in": "r²SCAN", "starting_structure": "a calculated one from the Materials Project"}, "ground_state": {"method": "r²SCAN", "program": "our DFT code", "energy_above_hull_meV_per_atom": 0, "magnetic_order": "none"}, "notes_on_the_results": {"notes": ["The band edges are HSE06's, by our DFT code, 7.7 eV apart. Aligned by the mean electrostatic potential, HSE06's valence-band top lies 1.08 eV below r²SCAN's, and its conduction-band bottom 0.35 eV above r²SCAN's, whose gap is 6.24 eV with the supercell's settings. These values leave out spin–orbit coupling, which hardly changes the ground state's gap. Unless it is said below, a deep level stays put while those edges move, so its depth changes by that edge's shift.", "The defect's levels aren't settled, since at a charge of +1, 0 and −1 the whole cell rearranged. Started from the same rearrangement, the perfect supercell gains nothing that matters in PBEsol, so the rearrangement is the defect's own, and reaches too far for this cell.", "The study goes on without counting those runs of the defect, so none of the numbers below is settled. That leaves no calculated state at a charge of +1, though one there may be stable. It may lie far lower, so any formation energy below may be far too high, and any charge beyond those that were calculated is a guess. As the Fermi level rises through the gap, the defect's charge goes from +3 to +2, then 0, then −1. (+3/+2) lies 4.48 eV above the valence-band top and 3.19 eV below the conduction-band bottom. (+2/0) isn't settled: at a charge of +1, a state that holds its electron may be missing. Whatever that state's energy, the charges +2 and 0 cross 5.26 eV above the valence-band top and 2.41 eV below the conduction-band bottom. The charge of 0 may not be stable at all, since the state at a charge of +1 may lie lower. (0/−1) lies 5.65 eV above the valence-band top and 2.02 eV below the conduction-band bottom.", "At a charge of +3, it has 10 F at 2.26 to 2.62 Å. At a charge of +2, with one unpaired electron and 52% of the atoms' spin on one Sn, it has 8 F at 2.19 to 2.52 Å. At a charge of 0, with one unpaired electron and 49% of the atoms' spin on one Sn, it has 8 F at 2.16 to 2.36 Å, and 2 F atoms have moved 0.8 to 0.9 Å off their sites. At a charge of −1, it has 8 F at 2.20 to 2.37 Å, and 4 F atoms have moved 0.6 to 0.8 Å off their sites.", "Formation energy, not settled: 1.03 eV with the Fermi level in mid-gap (−10.47 eV at the valence-band top and 2.51 eV at the conduction-band bottom), under the conditions of growth that favour the defect most, with a chemical potential, counted from the element at 0 K, of −8.32 eV for Y, in equilibrium with solid YF₃ from the Materials Project and solid Sn₃F₈ from the Materials Project. Under the conditions that favour it least, it costs 6.95 eV more. Where the energy is below zero, the defect would form until it had moved the Fermi level.", "At a charge of +2 the defect can capture a hole from the valence-band top, which frees 4.48 eV. Its luminescence isn't settled, since its levels aren't, so these numbers are only for information. The atoms then move, by 7.8 amu^½ Å in mass-weighted distance, and give 2.23 eV to phonons, so the emission peaks at 2.25 eV. Of that relaxation, 0.31 eV is the correction for the cell's size, mostly for the ions' polarisation beyond it. The motion and its forces are only those within the cell. By the forces that set off that motion, the phonons' mean energy is 46 meV, and so the Huang–Rhys factor is 48. That makes the band 0.76 eV wide at half its height in the cold, and 0.90 eV at 300 K. The two states' parabolas cross 0.57 eV up, which is the classical barrier to capture without light. Any error in HSE06's gap passes into these energies.", "At a charge of 0 and −1 at least one starting structure didn't settle, or rearranged the whole cell, and is left out.", "These further numbers aren't settled. States at a charge of +1, 0 and −1 aren't counted, since the whole cell rearranged. If they are counted, then by r²SCAN's own states, at +3, +2, +1, 0 and −1, the metastable (+2/+1) lies 3.81 eV above the valence-band top, (+3/+1) lies 3.52 eV below the conduction-band bottom, (+1/0) lies 1.80 eV below the conduction-band bottom and (0/−1) lies 1.58 eV below the conduction-band bottom."], "on_the_method": {"known_error": "This sort of defect wasn't checked systematically, but donors' levels deeper than 0.1 eV were 0.4 eV from measured ones on average, and anion vacancies' 0.6 eV; formation energies were 0.5 eV off for Schottky and Frenkel pairs, nearly all in halides, and a like calculation of neutral oxygen vacancies was 0.8 eV off."}}, "run_times": {"this_property": ["Our DFT code, r²SCAN single point (36 atoms, 24 k-points): 19 s on 4 vCPUs (Intel Xeon).", "Our DFT code, HSE06 single point (36 atoms, 12 k-points): 1.7 min on 16 vCPUs (Intel Xeon).", "Our DFT code, r²SCAN single point with band energies (36 atoms, 48 k-points, bands at 4 k-points): 18 s on 16 vCPUs (Intel Xeon).", "Our DFT code, r²SCAN DFPT Γ-point phonons, permittivity and Born charges with their ground state (36 atoms, 24 k-points, further k-points of its own for the field's response): 2.0 min on 16 vCPUs (AMD EPYC).", "pydefect, finite-size charge corrections, 18 runs: 2 to 3 s each on 4 vCPUs, summing to 41 s.", "Its runs, timed or not, include those on the perfect crystal, and any on an element, but not those behind its hull of competing phases."]}}